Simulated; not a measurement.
{"formula": "Na3Y2AcS6", "space_group": "C2/m", "property": "refractive index and optical absorption", "method": {"name": "r²SCAN by independent particles, moved to HSE06's gap, without excitons, local fields, phonons or spin–orbit coupling", "program": "dft", "known_error": "In our tests on 54 crystals with direct gaps over 1.2 eV, it missed the refractive index measured below the gap by 3% on average, while Abbe numbers were about a quarter too high, and absorption near the edge was often only half the measured."}, "notes": ["The onsets share the error of HSE06's gap. In our tests on 150 semiconductors to which it gave 1 to 4 eV, HSE06 missed the measured gap by 0.3 eV on average, and was up to about 1 eV too narrow in ionic ones.", "Coordinates of k are in the reciprocal axes of the conventional cell.", "The remaining notes are on the crystal's structure and ground state.", "The gap in r²SCAN is typically 20 to 30% too narrow, by our tests."], "structure": {"cell": {"a": 7.116, "b": 12.334, "c": 7.059, "beta": 109.74}, "sites": [["Na", "2a", 0, 0, 0], ["Na", "4g", 0, 0.3328, 0], ["Y", "4h", 0, 0.1669, 0.5], ["Ac", "2d", 0, 0.5, 0.5], ["S", "4i", 0.225, 0, 0.7343], ["S", "8j", 0.2459, 0.1766, 0.2688]], "relaxed_in": "r²SCAN", "starting_structure": "a calculated one from the Alexandria database"}, "values": {"refractive_index_at_long_wavelengths": 2.17, "electronic_permittivity": 4.73, "refractive_index_at_589_nm": 2.27, "refractive_index_at_589_nm_by_polarisation": {"perpendicular to the ab plane": 2.19, "along b": 2.31, "along a": 2.31}, "birefringence_at_long_wavelengths": 0.099, "birefringence_at_589_nm": 0.119, "abbe_number": 16, "onset_of_direct_absorption_at_1_per_μm_eV": 3.9, "onset_above_band_gap_eV": 0.47, "onset_of_direct_absorption_at_10_per_μm_eV": 4.09, "direct_absorption_at_589_nm_per_μm": 0, "efficiency_of_an_ideal_solar_cell_0.5_μm_thick_by_direct_absorption_percent": 0.2}, "ground_state": {"method": "r²SCAN", "program": "dft", "energy_above_hull_meV_per_atom": 20, "magnetic_order": "none"}, "notes_on_the_results": {"notes": ["Every transition is moved up by 0.57 eV, which makes the least direct gap 3.68 eV, as in HSE06. The band gap in HSE06 is 3.43 eV, and without phonons nothing is absorbed between the two.", "The transition across r²SCAN's least direct gap, at the zone-boundary point k = (0.5, 0.5, −0.5), is weak: its Kane energy 2|p|²/m is 0.10 eV, as a mean over polarisations. The first transition at that point whose mean Kane energy is 1 eV or more lies 0.25 eV higher.", "The polarisations' onsets lie close together: their spread, from where one reaches 1 per μm to where all do, is 0.06 eV.", "Up to 11 eV, the mean ε₂, smoothed by 0.1 eV, has peaks of 6.4 at 4.7 eV and 8.3 at 7.2 eV."]}, "run_times": {"this_property": ["HSE06 single point with band energies (12 atoms, 36 k-points, bands at 4 k-points): 27 s on 16 vCPUs (Intel Xeon).", "r²SCAN single point with independent-particle optics, 2 runs (12 atoms, 4×4×4 k-mesh): 26 s (1 k-point for the optics, 47 empty bands) and 17 min (76 empty bands, k·p interpolation between the k-points) on 4 vCPUs (Intel Xeon).", "Together these used 77 vCPU-minutes."]}}